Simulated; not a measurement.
{"formula": "Rb2NaTi3F12", "space_group": "P2_1/m", "property": "Bader charges", "method": {"name": "r²SCAN+U (U = 1.4 eV on Ti), with Bader's analysis of the density", "program": "our DFT code", "known_error": "In our tests on over 100 crystals, our DFT code's and VASP's mean charges of an element differed by 0.01 e in the median, and by about 0.3 e at most, in perchlorates, where our DFT code's match a calculation with all the electrons."}, "notes": ["A Bader charge is not an oxidation state: in a salt it's usually smaller, and in an alloy it also counts how the atoms share the space.", "Our own script averages the atoms' charges, and gives any maximum of the density on a bond between two like atoms of a non-metal or metalloid to those atoms.", "The remaining notes are on the crystal's structure and ground state.", "In our tests on five chlorides and bromides, the gap in r²SCAN with a U was up to 1.5 eV too narrow. We have tested no fluoride, whose gap may be several eV too narrow.", "r²SCAN+U can choose the wrong magnetic order, or give one to a crystal that really has none.", "A U can give moments to a compound with one d electron that really has none, as it does the metal SrVO₃, and VO₂, whose ions really pair."], "caution": "The crystal's structure or ground state is in some doubt; see the notes after the results.", "structure": {"cell": {"a": 7.224, "b": 7.589, "c": 10.226, "beta": 92.43}, "sites": [["Rb", "2e", 0.0196, 0.25, 0.3964], ["Rb", "2e", 0.4741, 0.25, 0.1408], ["Na", "2e", 0.8, 0.25, 0.7424], ["Ti", "2a", 0, 0, 0], ["Ti", "2d", 0.5, 0, 0.5], ["Ti", "2e", 0.3169, 0.25, 0.7875], ["F", "2e", 0.0953, 0.25, 0.6838], ["F", "2e", 0.4435, 0.25, 0.4382], ["F", "2e", 0.5532, 0.25, 0.8736], ["F", "2e", 0.9131, 0.25, 0.9853], ["F", "4f", 0.1205, 0.0417, 0.166], ["F", "4f", 0.255, 0.5621, 0.4436], ["F", "4f", 0.2396, 0.0594, 0.9123], ["F", "4f", 0.4116, 0.0453, 0.6806]], "relaxed_in": "r²SCAN+U (U = 1.4 eV on Ti)", "starting_structure": "a calculated one from the Open Quantum Materials Database"}, "values": {"mean_charges_e": {"Rb": 0.93, "Na": 0.92, "Ti": 2.2, "F": -0.78}, "mean_basin_volumes_Å3": {"Rb": 27.3, "Na": 8.3, "Ti": 8.0, "F": 15.8}}, "ground_state": {"method": "r²SCAN+U", "program": "our DFT code", "energy_above_hull_meV_per_atom": 0, "magnetic_order": "ferrimagnetic", "kind_of_order_is_decided_in_this_method": false}, "notes_on_the_results": {"notes": ["The remaining notes are on the crystal's structure and ground state.", "The magnetic order is undecided, since the lowest states are too close to rank with confidence."]}, "run_times": {"this_property": ["Our DFT code, r²SCAN+U single point with Bader charges (36 atoms, 72 k-points, spin-polarised): 2.5 min on 16 vCPUs (Intel Xeon)."]}}